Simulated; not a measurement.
{"formula": "Zr6Rh7Al16", "space_group": "Fm-3m", "property": "surface energy and work function", "of": {"face": "(1 1 0)", "terminations": ["half a plane of Al, with 2 Zr at 0.16 Å beneath it as cut", "half a plane of Al, with Zr2Rh3Al8 at 1.48 Å beneath it as cut"]}, "method": {"name": "r²SCAN on a slab", "program": "dft", "known_error": "In our r²SCAN tests on four faces of Fe and Ni, work functions were 0.25 to 1.0 eV too low, and Fe's mean surface energy matched measurement; other magnets' are untested."}, "notes": ["The slab was started in the crystal's magnetic order, and no other was tried at the face.", "The surface stress is rough: in our test on one face of a metal, it went from 0.8 to 1.9 N/m with the mesh and the thickness.", "The cut leaves half of one plane on each side, and a face that ends in a whole plane can have very different values.", "The cut breaks 14.1 Rh–Al (2.51 to 2.70 Å), 14.1 Zr–Al (2.87 to 3.13 Å), 13.1 Al–Al (2.76 to 2.97 Å), 7.5 Zr–Rh (3.16 Å) and 5.6 Zr–Zr (3.29 Å) bonds per nm², for the two new faces together.", "The slab's two sides differ, so its energy and stress are their means, and any pair of numbers is in the order of the terminations.", "The slab is bare and stoichiometric. A learned potential (PET-OMat) chose its cut and starting positions, from which r²SCAN relaxed it, with its middle held. A reconstruction may have been missed, and no other thickness was tried."], "caution": "The crystal's structure or ground state is in some doubt; see the notes after the results.", "structure": {"cell": {"a": 12.273}, "sites": [["Zr", "24e", 0.3102, 0, 0], ["Rh", "4a", 0, 0, 0], ["Rh", "24d", 0, 0.25, 0.25], ["Al", "32f", 0.1195, 0.1195, 0.1195], ["Al", "32f", 0.3355, 0.3355, 0.3355]], "relaxed_in": "r²SCAN", "starting_structure": "a calculated one from the Materials Project", "slab": {"atoms": 87, "thickness_A": 13.0, "surface_cell": {"a": 8.68, "b": 12.27, "gamma": 90.0}}}, "values": {"mean_surface_energy_J_per_m2": 1.97, "work_function_eV": [4.15, 4.34], "mean_tensile_surface_stress_averaged_over_directions_N_per_m": 2.1, "outer_atoms_move_out_from_slab_middle_A": [{"Al": 0.0}, {"Al": -0.21}]}, "ground_state": {"method": "r²SCAN", "program": "dft", "energy_above_hull_meV_per_atom": 0, "magnetic_order": "ferromagnetic", "kind_of_order_is_decided_in_this_method": false}, "notes_on_the_results": {"notes": ["Another cut of this face gives 1.89 J/m², as the mean of its two sides.", "The remaining notes are on the crystal's structure and ground state.", "The magnetic order is undecided, since a rougher run with opposed spins, which are slight within the atomic spheres, ended near or below parallel spins and wasn't followed up. DFT often gives a metal weak moments that the real one lacks, so this one's may not be real."]}, "run_times": {"this_property": ["The learned potential PET-OMat, first guess at the structure, which DFT may not use (29 atoms): 7 s on 4 vCPUs (AMD EPYC).", "The learned potential PET-OMat, screening and relaxations of candidate slabs, 4 runs: from 73 s (at most 96 atoms, 1 face) to 2.4 min (at most 169 atoms, 3 faces) on 16 vCPUs, summing to 6.7 min.", "r²SCAN relaxation in a fixed cell, 4 runs (spin-polarised, cell with vacuum): from 2.0 min (58 atoms, 25 k-points, 5 steps) to 9.7 min (87 atoms, 15 k-points, 6 steps) on 16 vCPUs (AMD EPYC), summing to 21 min.", "r²SCAN single point, 7 runs (spin-polarised): from 1.8 min (29 atoms, 490 k-points) to 13 min (87 atoms, 35 k-points, cell with vacuum) on 16 vCPUs (AMD EPYC), summing to 30 min.", "Together these used 15 vCPU-hours.", "These runs were for 4 cuts of its faces together."]}}